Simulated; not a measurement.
{"material": "WNi₄ on GaP(001)", "family": "metallic compounds on III–V and II–VI semiconductors", "design": {"semiconductor": "GaP", "face": "(001)", "contact": "WNi4"}, "name": "WNi₄ on GaP(001)", "semiconductor": "GaP", "semiconductor_face": "(001)", "contact": "WNi4", "contact_structure": "relaxed from COD 1523560", "contact_space_group": "I4/m", "spin": "none, so any magnetic order is left out", "terminating_element": null, "segregated_element": null, "method": "Periodic cells of alternating semiconductor and contact, each with two interfaces and its own orientation of the contact, which takes the strain. The learned potential PET-MAD chose each cell's endings and arrangement. Our DFT code then relaxed all but the semiconductor's middle in r²SCAN (PAW, 480 eV). A barrier joins r²SCAN's Fermi level to the bulk's HSE06 band edges through the electrostatic potential in that middle, with spin–orbit coupling in the valence edge. It and the interface energy are means of the cell's two interfaces. The interface energy is against the bulk semiconductor and the strained contact, whose strain energy is the learned potential's, at the chemical potentials given, which are in the middle of any range that is left free, and against the pure element for any added atoms. That with no reservoir has each cell at the potentials that favour it least, of those that the two crystals allow. A relaxation has settled once its forces are under 0.12 eV/Å and the next step promises under 0.03 eV, or once they are under 0.35 eV/Å and two steps have gained under 0.03 eV.", "check_against_measurements": {"summary": "This method failed its comparison with measurements on such contacts. Against 47 published barriers of cleanly laid contacts on III–V crystals, nearly all pure metals and two on an antimony-covered face, it was 0.30 eV off (root mean square), and 0.19 eV too low on average. The difference between two contacts on one crystal was 0.22 eV off, which is worse than the 0.17 eV of predicting none, though the difference between two semiconductors under one metal did beat that. These compounds, the ordered alloys and interface energies are unchecked. So these values are this method's, and aren't known to be a real contact's.", "properties": {}}, "notes": ["with one cell, the barrier is that of the arrangement found, and another search could give a different one", "every interface is clean and at 0 K; the search lets the outer 3 to 4 Å of each crystal mix, which for a reactive metal can take up most or all of the contact, as that may be only 11 Å thick", "the search is short and can miss the lowest arrangement, and the barriers have no image lowering or band bending", "the k-mesh is shifted to leave out the zone's centre, so states at a band's very edge aren't sampled; a negative barrier means that the Fermi level lies in the band, and its size is rough", "VASP supplied the band edges' small steps from the k-mesh to the true extrema, and the spin–orbit shift"], "caution": "Some of these results are doubtful; see the notes after them.", "electron_barrier_eV": 1.36, "hole_barrier_eV": 0.87, "hse06_band_gap_eV": 2.23, "interface_energy_J_per_m2": 0.37, "interface_energy_with_no_reservoir_J_per_m2": 0.72, "values_are": "means over the cells", "cells_without_a_result": 0, "barrier_standard_error_eV": 0.14, "barrier_standard_error_is": "from the 0.14 eV by which such a contact's cells usually scatter", "chemical_potentials_against_the_elements_eV": {"Ga": -0.53, "P": -0.53, "W": -0.15, "Ni": -0.04}, "cells": [{"contact_face": "(100)", "contact_strains_percent": [3.3, -4.1], "area_angstrom2": 59.4, "formula": "Ga32Ni62P36W12", "electron_barrier_eV": 1.36, "hole_barrier_eV": 0.87, "interface_energy_J_per_m2": 0.37, "rough_electron_barriers_at_the_semiconductors_upper_and_lower_faces_from_the_field_in_its_middle_eV": [1.3, 1.43], "depth_of_the_deepest_atom_whose_bonding_differs_from_the_bulks_angstrom": 4.0, "k_mesh": [6, 4, 1], "largest_force_eV_per_angstrom": 0.041, "relaxation_settled": true, "thickest_mixed_layer_angstrom": 1.2, "contact_atoms": 74, "contact_atoms_over_3.6_angstrom_from_the_semiconductors": 40, "structure_from_the_learned_potential": {"lattice_angstrom": [[3.854, 3.854, 0.0], [-7.707, 7.707, 0.0], [-4.153, 3.323, 36.463]], "species": ["Ni", "Ni", "Ni", "W", "W", "W", "Ni", "Ni", "Ni", "Ni", "Ni", "Ni", "Ni", "Ni", "Ni", "Ni", "P", "P", "P", "Ni", "P", "Ni", "Ni", "Ga", "Ga", "Ga", "Ga", "P", "P", "P", "P", "Ga", "Ga", "Ga", "Ga", "P", "P", "P", "P", "Ga", "Ga", "Ga", "Ga", "P", "P", "P", "P", "Ga", "Ga", "Ga", "Ga", "P", "P", "P", "P", "Ga", "Ga", "Ga", "Ga", "P", "P", "P", "P", "Ga", "Ga", "Ga", "Ga", "P", "P", "P", "P", "Ga", "Ga", "Ga", "Ga", "P", "P", "P", "P", "Ga", "Ga", "Ga", "Ga", "Ni", "P", "P", "Ni", "P", "P", "Ni", "Ni", "Ni", "Ni", "Ni", "Ni", "Ni", "Ni", "Ni", "Ni", "Ni", "W", "W", "W", "Ni", "Ni", "Ni", "Ni", "Ni", "Ni", "Ni", "Ni", "Ni", "Ni", "Ni", "Ni", "W", "W", "W", "Ni", "Ni", "Ni", "Ni", "Ni", "Ni", "Ni", "Ni", "Ni", "Ni", "Ni", "Ni", "W", "W", "W", "Ni", "Ni", "Ni", "Ni", "Ni", "Ni", "Ni", "Ni", "Ni"], "cartesian_positions_angstrom": [[-4.662, 6.408, -13.932], [-2.093, 3.813, -13.844], [0.473, 1.247, -13.798], [-2.211, 6.308, -13.35], [-4.756, 8.839, -13.309], [0.342, 3.679, -13.215], [0.19, 6.097, -12.791], [-2.377, 8.693, -12.771], [2.766, 3.512, -12.712], [-3.809, 4.808, -12.292], [-6.254, 7.249, -12.23], [-1.225, 2.1, -11.937], [-3.877, 7.171, -11.562], [-1.472, 4.649, -11.524], [1.315, 1.891, -11.401], [-1.424, 7.113, -11.019], [-3.004, 3.31, -11.015], [-0.077, 0.332, -10.927], [-5.364, 5.634, -10.929], [-3.858, 9.624, -10.828], [-0.079, 3.208, -10.257], [0.324, 5.36, -10.209], [2.048, 3.688, -9.769], [-5.299, 9.201, -9.054], [-1.649, 5.766, -8.969], [-2.465, 9.5, -8.775], [-1.735, 2.095, -8.789], [2.001, 3.811, -7.541], [-5.812, 7.585, -7.508], [-1.971, 7.624, -7.498], [-1.953, 3.965, -7.446], [3.845, 3.87, -6.127], [0.044, 3.866, -6.171], [-3.885, 3.868, -6.12], [-3.877, 7.669, -6.118], [0.0, 1.927, -4.769], [0.0, 5.781, -4.769], [-3.854, 5.781, -4.769], [-3.854, 9.634, -4.769], [-1.927, 9.634, -3.406], [1.927, 1.927, -3.406], [-1.927, 1.927, -3.406], [-1.927, 5.781, -3.406], [-5.781, 7.708, -2.044], [1.927, 3.854, -2.044], [-1.927, 3.854, -2.044], [-1.927, 7.708, -2.044], [-3.854, 3.854, -0.681], [-3.854, 7.708, -0.681], [3.854, 3.854, -0.681], [0.0, 3.854, -0.681], [-3.854, 5.781, 0.681], [-3.854, 9.634, 0.681], [0.0, 1.927, 0.681], [0.0, 5.781, 0.681], [-1.927, 1.927, 2.044], [-1.927, 5.781, 2.044], [-5.781, 5.781, 2.044], [-5.781, 9.634, 2.044], [-1.927, 3.854, 3.406], [-1.927, 7.708, 3.406], [-5.781, 7.708, 3.406], [1.927, 3.854, 3.406], [3.854, 3.854, 4.769], [0.0, 3.854, 4.769], [0.0, 7.708, 4.769], [-3.854, 7.708, 4.769], [-0.03, 1.922, 6.138], [-0.01, 5.77, 6.14], [-3.84, 5.796, 6.105], [-3.836, 9.63, 6.154], [-5.804, 9.616, 7.479], [-1.947, 5.808, 7.489], [-5.716, 5.81, 7.502], [1.897, 5.773, 7.522], [-2.023, 3.89, 8.854], [-1.763, 7.733, 8.865], [1.906, 3.793, 8.875], [-5.758, 7.724, 8.899], [-3.652, 8.343, 10.019], [-0.096, 3.591, 10.149], [-3.962, 11.046, 10.311], [0.067, 7.621, 10.488], [-5.667, 7.758, 11.167], [-1.207, 1.909, 11.576], [-1.081, 4.762, 12.167], [-3.836, 9.515, 12.154], [1.562, 1.988, 12.208], [-3.704, 7.106, 12.212], [1.21, 4.287, 12.23], [-1.346, 7.011, 12.287], [-2.686, 3.144, 12.656], [-0.012, 0.451, 12.699], [-5.215, 5.616, 12.823], [-0.271, 2.856, 13.439], [-2.815, 5.463, 13.474], [-5.344, 8.025, 13.553], [-2.908, 7.938, 14.053], [2.264, 2.788, 14.065], [-0.311, 5.369, 14.07], [2.08, 5.196, 14.594], [-3.044, 10.317, 14.607], [-0.502, 7.782, 14.608], [-1.907, 3.794, 15.136], [0.671, 1.216, 15.154], [-4.453, 6.362, 15.191], [-4.602, 8.79, 15.783], [0.534, 3.65, 15.741], [-2.035, 6.221, 15.768], [-2.168, 8.653, 16.323], [2.969, 3.521, 16.303], [0.404, 6.087, 16.302], [-6.175, 7.214, 16.878], [-1.039, 2.082, 16.851], [-3.606, 4.648, 16.879], [1.407, 1.953, 17.454], [-1.166, 4.527, 17.447], [-3.729, 7.09, 17.476], [-3.851, 9.536, 18.044], [1.282, 4.403, 18.014], [-1.287, 6.972, 18.042], [-0.147, 0.394, 18.588], [-2.723, 2.975, 18.59], [-5.284, 5.535, 18.621], [-5.417, 7.963, 19.178], [-0.282, 2.84, 19.153], [-2.856, 5.404, 19.185], [2.145, 2.679, 19.721], [-0.442, 5.263, 19.724], [-3.0, 7.815, 19.76], [2.012, 5.139, 20.273], [-0.562, 7.706, 20.33], [-3.112, 10.256, 20.321], [0.612, 1.15, 20.871], [-1.973, 3.736, 20.89], [-4.526, 6.284, 20.97], [0.455, 3.584, 21.422], [-2.129, 6.141, 21.493], [-4.678, 8.686, 21.463], [2.89, 3.44, 21.956], [0.318, 6.007, 21.98], [-2.257, 8.545, 22.076]]}, "structure_relaxed_in_r2scan": {"lattice_angstrom": [[3.854, 3.854, 0.0], [-7.707, 7.707, 0.0], [-4.167, 3.32, 36.464]], "species": ["Ni", "Ni", "Ni", "W", "W", "W", "Ni", "Ni", "Ni", "Ni", "Ni", "Ni", "Ni", "Ni", "Ni", "Ni", "P", "P", "P", "Ni", "P", "Ni", "Ni", "Ga", "Ga", "Ga", "Ga", "P", "P", "P", "P", "Ga", "Ga", "Ga", "Ga", "P", "P", "P", "P", "Ga", "Ga", "Ga", "Ga", "P", "P", "P", "P", "Ga", "Ga", "Ga", "Ga", "P", "P", "P", "P", "Ga", "Ga", "Ga", "Ga", "P", "P", "P", "P", "Ga", "Ga", "Ga", "Ga", "P", "P", "P", "P", "Ga", "Ga", "Ga", "Ga", "P", "P", "P", "P", "Ga", "Ga", "Ga", "Ga", "Ni", "P", "P", "Ni", "P", "P", "Ni", "Ni", "Ni", "Ni", "Ni", "Ni", "Ni", "Ni", "Ni", "Ni", "Ni", "W", "W", "W", "Ni", "Ni", "Ni", "Ni", "Ni", "Ni", "Ni", "Ni", "Ni", "Ni", "Ni", "Ni", "W", "W", "W", "Ni", "Ni", "Ni", "Ni", "Ni", "Ni", "Ni", "Ni", "Ni", "Ni", "Ni", "Ni", "W", "W", "W", "Ni", "Ni", "Ni", "Ni", "Ni", "Ni", "Ni", "Ni", "Ni"], "cartesian_positions_angstrom": [[-4.656, 6.398, -13.918], [-2.085, 3.799, -13.828], [0.478, 1.235, -13.785], [-2.209, 6.308, -13.341], [-4.736, 8.832, -13.295], [0.356, 3.676, -13.218], [0.189, 6.084, -12.795], [-2.371, 8.684, -12.771], [2.766, 3.505, -12.698], [-3.814, 4.808, -12.274], [-6.254, 7.233, -12.234], [-1.211, 2.096, -11.94], [-3.875, 7.162, -11.555], [-1.452, 4.633, -11.519], [1.315, 1.898, -11.416], [-1.426, 7.092, -11.035], [-2.995, 3.292, -11.044], [-0.045, 0.337, -10.934], [-5.366, 5.627, -10.916], [-3.882, 9.62, -10.852], [-0.082, 3.208, -10.25], [0.303, 5.386, -10.182], [2.046, 3.724, -9.832], [-5.265, 9.266, -9.019], [-1.676, 5.775, -8.968], [-2.472, 9.495, -8.773], [-1.713, 2.097, -8.774], [2.003, 3.794, -7.548], [-5.804, 7.598, -7.526], [-1.963, 7.627, -7.496], [-1.966, 3.972, -7.434], [3.859, 3.87, -6.134], [0.039, 3.869, -6.173], [-3.893, 3.866, -6.114], [-3.875, 7.664, -6.128], [0.0, 1.927, -4.769], [0.0, 5.781, -4.769], [-3.854, 5.781, -4.769], [-3.854, 9.634, -4.769], [-1.927, 9.634, -3.406], [1.927, 1.927, -3.406], [-1.927, 1.927, -3.406], [-1.927, 5.781, -3.406], [-5.781, 7.708, -2.044], [1.927, 3.854, -2.044], [-1.927, 3.854, -2.044], [-1.927, 7.708, -2.044], [-3.854, 3.854, -0.681], [-3.854, 7.708, -0.681], [3.854, 3.854, -0.681], [0.0, 3.854, -0.681], [-3.854, 5.781, 0.681], [-3.854, 9.634, 0.681], [0.0, 1.927, 0.681], [0.0, 5.781, 0.681], [-1.927, 1.927, 2.044], [-1.927, 5.781, 2.044], [-5.781, 5.781, 2.044], [-5.781, 9.634, 2.044], [-1.927, 3.854, 3.406], [-1.927, 7.708, 3.406], [-5.781, 7.708, 3.406], [1.927, 3.854, 3.406], [3.854, 3.854, 4.769], [0.0, 3.854, 4.769], [0.0, 7.708, 4.769], [-3.854, 7.708, 4.769], [-0.032, 1.926, 6.135], [-0.013, 5.773, 6.138], [-3.842, 5.799, 6.105], [-3.834, 9.631, 6.146], [-5.804, 9.616, 7.469], [-1.948, 5.814, 7.485], [-5.719, 5.816, 7.502], [1.894, 5.781, 7.52], [-2.026, 3.901, 8.855], [-1.775, 7.74, 8.863], [1.908, 3.798, 8.862], [-5.771, 7.729, 8.89], [-3.678, 8.314, 10.015], [-0.087, 3.583, 10.141], [-3.965, 11.048, 10.311], [0.05, 7.604, 10.488], [-5.684, 7.766, 11.168], [-1.174, 1.91, 11.564], [-1.058, 4.766, 12.178], [-3.825, 9.525, 12.162], [1.569, 1.985, 12.238], [-3.696, 7.115, 12.216], [1.231, 4.293, 12.221], [-1.32, 7.013, 12.315], [-2.662, 3.126, 12.656], [-0.013, 0.451, 12.724], [-5.219, 5.625, 12.838], [-0.265, 2.866, 13.439], [-2.811, 5.464, 13.458], [-5.326, 8.032, 13.565], [-2.889, 7.937, 14.057], [2.265, 2.797, 14.084], [-0.296, 5.366, 14.081], [2.085, 5.196, 14.613], [-3.038, 10.317, 14.606], [-0.488, 7.785, 14.608], [-1.895, 3.798, 15.134], [0.683, 1.22, 15.151], [-4.437, 6.366, 15.178], [-4.592, 8.791, 15.794], [0.539, 3.646, 15.762], [-2.02, 6.22, 15.775], [-2.154, 8.658, 16.313], [2.984, 3.527, 16.299], [0.418, 6.094, 16.3], [-6.164, 7.215, 16.882], [-1.032, 2.083, 16.868], [-3.594, 4.653, 16.884], [1.418, 1.953, 17.458], [-1.157, 4.531, 17.451], [-3.719, 7.09, 17.476], [-3.845, 9.53, 18.042], [1.286, 4.398, 18.019], [-1.281, 6.972, 18.041], [-0.143, 0.388, 18.605], [-2.72, 2.972, 18.61], [-5.277, 5.533, 18.639], [-5.415, 7.956, 19.168], [-0.279, 2.835, 19.15], [-2.852, 5.404, 19.181], [2.145, 2.672, 19.728], [-0.44, 5.257, 19.732], [-2.998, 7.811, 19.766], [2.01, 5.133, 20.28], [-0.568, 7.695, 20.334], [-3.116, 10.245, 20.329], [0.607, 1.132, 20.879], [-1.979, 3.729, 20.898], [-4.528, 6.272, 20.973], [0.448, 3.571, 21.438], [-2.131, 6.125, 21.516], [-4.689, 8.672, 21.471], [2.889, 3.427, 21.954], [0.31, 6.001, 21.976], [-2.258, 8.535, 22.07]]}}], "notes_on_the_results": {"notes": ["in cell 1 the two interfaces together are rich in the semiconductor's anions, as the search could choose among a face's endings and add atoms; a real contact with fewer to draw on could have another barrier", "the search could add or remove atoms at the chemical potentials given, as if from a reservoir, and the interface energy includes what that gained; had the two crystals been their only source, with pure elements left over, the same cells would give 0.72 J/m², or less if those elements reacted in turn"]}, "run_times": ["structure search with the learned potential PET-MAD, 4 runs (135 to 222 atoms): 583 to 1,541 s each on 16 vCPUs (AMD EPYC, Intel Xeon).", "r²SCAN relaxation in our DFT code (142 atoms): 251 s on 16 vCPUs (AMD EPYC).", "r²SCAN single point in our DFT code (142 atoms): 1,643 s on 16 vCPUs (AMD EPYC)."]}